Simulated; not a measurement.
{"formula": "Ca6S5", "space_group": "C2/m", "property": "infrared spectrum", "method": {"name": "r²SCAN+rVV10, from the harmonic vibrations at Γ and the Born charges, with the response to a field in r²SCAN", "program": "dft", "known_error": "In our tests of r²SCAN on 200 measured infrared and Raman lines of 41 crystals, half of the frequencies were within 1.6% and nine in ten within 7%, soft ones worst, but no intensity was compared with a measurement."}, "notes": ["By symmetry, the optical modes are 7Ag + 8Bg, seen in Raman spectra alone; and 6Au + 9Bu, seen in infrared spectra alone.", "Only a few kinds of bond are examined in naming a mode's motion, so it may also stretch others.", "The lines are at their harmonic, transverse frequencies. Stability away from Γ wasn't calculated. Intensities are areas, averaged over directions and for a mole of the formula as it's written. A relative one has the largest as 100, and is null where symmetry forbids the line. Brackets give the direction of the field that is absorbed. Only the main shares of the kinetic energy are given."], "caution": "Some of these results are doubtful; see the notes after them.", "structure": {"cell": {"a": 6.927, "b": 11.999, "c": 6.929, "beta": 109.49}, "sites": [["Ca", "4i", 0.2511, 0, 0.7496], ["Ca", "8j", 0.249, 0.334, 0.749], ["S", "2a", 0, 0, 0], ["S", "4g", 0, 0.3328, 0], ["S", "4h", 0, 0.1665, 0.5]], "relaxed_in": "r²SCAN+rVV10", "starting_structure": "a calculated one from the Alexandria database"}, "values": {"infrared_active_lines": 15, "strongest_line_cm-1": 243, "its_intensity_km_per_mol": 1184, "total_intensity_km_per_mol": 5144, "highest_polar_longitudinal_frequency_cm-1": 325, "lines": [{"frequency_cm-1": 130, "symmetry": "Bg", "relative_intensity": null, "raman_active": true, "kinetic_energy": "Ca 89%"}, {"frequency_cm-1": 140, "symmetry": "Ag", "relative_intensity": null, "raman_active": true, "kinetic_energy": "Ca 91%"}, {"frequency_cm-1": 151, "symmetry": "Bu (⊥ b)", "relative_intensity": 7, "raman_active": false, "kinetic_energy": "Ca 73%, S 27%"}, {"frequency_cm-1": 158, "symmetry": "Bu (⊥ b)", "relative_intensity": 7, "raman_active": false, "kinetic_energy": "Ca 84%, S 16%"}, {"frequency_cm-1": 159, "symmetry": "Bg", "relative_intensity": null, "raman_active": true, "kinetic_energy": "Ca 67%, S 33%"}, {"frequency_cm-1": 159, "symmetry": "Au (∥ b)", "relative_intensity": 5, "raman_active": false, "kinetic_energy": "Ca 82%, S 18%"}, {"frequency_cm-1": 161, "symmetry": "Bu (⊥ b)", "relative_intensity": 0, "raman_active": false, "kinetic_energy": "Ca 82%, S 18%"}, {"frequency_cm-1": 166, "symmetry": "Bg", "relative_intensity": null, "raman_active": true, "kinetic_energy": "Ca 75%, S 25%"}, {"frequency_cm-1": 166, "symmetry": "Ag", "relative_intensity": null, "raman_active": true, "kinetic_energy": "Ca 88%"}, {"frequency_cm-1": 168, "symmetry": "Bg", "relative_intensity": null, "raman_active": true, "kinetic_energy": "Ca 90%"}, {"frequency_cm-1": 185, "symmetry": "Ag", "relative_intensity": null, "raman_active": true, "kinetic_energy": "Ca 91%"}, {"frequency_cm-1": 205, "symmetry": "Ag", "relative_intensity": null, "raman_active": true, "kinetic_energy": "Ca 70%, S 30%"}, {"frequency_cm-1": 205, "symmetry": "Au (∥ b)", "relative_intensity": 2, "raman_active": false, "kinetic_energy": "S 64%, Ca 36%"}, {"frequency_cm-1": 208, "symmetry": "Bu (⊥ b)", "relative_intensity": 1, "raman_active": false, "kinetic_energy": "S 91%"}, {"frequency_cm-1": 215, "symmetry": "Bg", "relative_intensity": null, "raman_active": true, "kinetic_energy": "S 86%", "motion": "stretches Ca–S"}, {"frequency_cm-1": 216, "symmetry": "Au (∥ b)", "relative_intensity": 30, "raman_active": false, "kinetic_energy": "Ca 62%, S 38%"}, {"frequency_cm-1": 220, "symmetry": "Au (∥ b)", "relative_intensity": 7, "raman_active": false, "kinetic_energy": "Ca 72%, S 28%"}, {"frequency_cm-1": 224, "symmetry": "Bg", "relative_intensity": null, "raman_active": true, "kinetic_energy": "S 86%", "motion": "stretches Ca–S"}, {"frequency_cm-1": 227, "symmetry": "Bu (⊥ b)", "relative_intensity": 41, "raman_active": false, "kinetic_energy": "S 72%, Ca 28%", "motion": "stretches Ca–S"}, {"frequency_cm-1": 233, "symmetry": "Bu (⊥ b)", "relative_intensity": 70, "raman_active": false, "kinetic_energy": "S 72%, Ca 28%", "motion": "stretches Ca–S"}, {"frequency_cm-1": 243, "symmetry": "Bu (⊥ b)", "relative_intensity": 94, "raman_active": false, "kinetic_energy": "S 60%, Ca 40%", "motion": "stretches Ca–S"}, {"frequency_cm-1": 243, "symmetry": "Au (∥ b)", "relative_intensity": 100, "raman_active": false, "kinetic_energy": "Ca 54%, S 46%", "motion": "stretches Ca–S"}, {"frequency_cm-1": 244, "symmetry": "Ag", "relative_intensity": null, "raman_active": true, "kinetic_energy": "S 72%, Ca 28%", "motion": "stretches Ca–S"}, {"frequency_cm-1": 246, "symmetry": "Bu (⊥ b)", "relative_intensity": 68, "raman_active": false, "kinetic_energy": "S 70%, Ca 30%", "motion": "stretches Ca–S"}, {"frequency_cm-1": 252, "symmetry": "Ag", "relative_intensity": null, "raman_active": true, "kinetic_energy": "S 61%, Ca 39%", "motion": "stretches Ca–S"}, {"frequency_cm-1": 255, "symmetry": "Au (∥ b)", "relative_intensity": 0, "raman_active": false, "kinetic_energy": "S 65%, Ca 35%", "motion": "stretches Ca–S"}, {"frequency_cm-1": 256, "symmetry": "Bg", "relative_intensity": null, "raman_active": true, "kinetic_energy": "S 69%, Ca 31%", "motion": "stretches Ca–S"}, {"frequency_cm-1": 262, "symmetry": "Bg", "relative_intensity": null, "raman_active": true, "kinetic_energy": "S 79%, Ca 21%", "motion": "stretches Ca–S"}, {"frequency_cm-1": 264, "symmetry": "Bu (⊥ b)", "relative_intensity": 0, "raman_active": false, "kinetic_energy": "S 93%", "motion": "stretches Ca–S"}, {"frequency_cm-1": 271, "symmetry": "Ag", "relative_intensity": null, "raman_active": true, "kinetic_energy": "Ca 94%"}]}, "ground_state": {"method": "r²SCAN+rVV10", "program": "dft", "energy_above_hull_meV_per_atom": 44, "magnetic_order": "none"}, "notes_on_the_results": {"notes": ["The second strongest line, at 243 cm⁻¹, is 94% as strong as the strongest, so a small error could make them change places.", "The Born charges, as means over directions and each element's atoms, are 2.16 for Ca and −2.59 for S. A line's dipole needn't follow from the mean Born charges, since their principal values run from −3.17 to −2.19 for S.", "The remaining notes are on the crystal's structure and ground state.", "In r²SCAN+rVV10, a gap as narrow as this crystal's is often half the real one, or less."]}, "run_times": {"this_property": ["r²SCAN+rVV10 finite-difference Γ-point phonons with their ground state (11 atoms, 160 k-points): 2.3 min on 16 vCPUs (Intel Xeon).", "r²SCAN DFPT permittivity and Born charges with their ground state (11 atoms, 160 k-points, further k-points of its own for the field's response): 53 s on 16 vCPUs (AMD EPYC).", "Together these used 51 vCPU-minutes."]}}